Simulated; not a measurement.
{"formula": "KLaS2", "space_group": "R-3m", "property": "Bader charges", "method": {"name": "r²SCAN+rVV10, with Bader's analysis of the density", "program": "our DFT code", "known_error": "In our tests on over 100 crystals, our DFT code's and VASP's mean charges of an element differed by 0.01 e in the median, and by about 0.3 e at most, in perchlorates, where our DFT code's match a calculation with all the electrons."}, "notes": ["A Bader charge is not an oxidation state: in a salt it's usually smaller, and in an alloy it also counts how the atoms share the space.", "Our own script averages the atoms' charges, and gives any maximum of the density on a bond between two like atoms of a non-metal or metalloid to those atoms.", "The remaining notes are on the crystal's structure and ground state.", "The gap in r²SCAN+rVV10 is typically 20 to 30% too narrow, by our tests."], "structure": {"cell": {"a": 4.273, "c": 21.747}, "sites": [["K", "3a", 0, 0, 0], ["La", "3b", 0, 0, 0.5], ["S", "6c", 0, 0, 0.2374]], "relaxed_in": "r²SCAN+rVV10", "starting_structure": "a measured one from the Crystallography Open Database"}, "values": {"mean_charges_e": {"K": 0.81, "La": 1.92, "S": -1.36}, "mean_basin_volumes_Å3": {"K": 21.4, "La": 21.5, "S": 35.9}}, "ground_state": {"method": "r²SCAN+rVV10", "program": "our DFT code", "energy_above_hull_meV_per_atom": 0, "magnetic_order": "none"}, "run_times": {"this_property": ["Our DFT code, r²SCAN+rVV10 single point with Bader charges (4 atoms, 392 k-points): 7 s on 4 vCPUs (AMD EPYC)."]}}